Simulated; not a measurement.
{"formula": "Na3WO4Cl", "space_group": "P4/nmm", "property": "the gap in a hybrid whose exact exchange follows the crystal's screening at every distance", "method": {"name": "a range-separated dielectric-dependent hybrid, starting from the crystal as relaxed in r²SCAN", "program": "dft", "run_in": "DD-RSH-CAM with spin–orbit coupling", "in_general": "DD-RSH-CAM (Chen et al., 2018, Phys. Rev. Materials 2, 073803) has full exact exchange at short range, and at long range a share 1/ε∞, by r²SCAN. Elements beyond Ni bring spin–orbit coupling, except beside some lanthanides. Zero-point motion is omitted. On 37 semiconductors without O or Cu, at measured cells, its mean error was 0.16 eV, and plain HSE06's 0.22. Many oxides' gaps are 0.5 to 1 eV too wide. The DFT code gives the permittivity, the screening and the levels. Our own scripts fit the range, and find the band edges, taking levels between the k-mesh's points from a like hybrid of shorter range.", "caveats": ["Where a band edge is made of d levels whose shell isn't full, DD-RSH-CAM's gap can be far too wide: by 1 to 3 eV in the monoxides from MnO to NiO (Liu et al., 2020, J. Phys.: Condens. Matter 32, 015502). In our tests it is 0.7 eV too wide in TiO₂, whose shell is empty, and in LiCoO₂, whose cobalt has no moment, it is 6.5 eV where HSE06 gives 4.2."]}, "notes": ["The DFT code calculated the crystal as relaxed in r²SCAN, with no atom moved, and made its orbitals self-consistent in the dielectric-dependent hybrid DD-RSH-CAM. Here its share of exact exchange falls from 100% at short range to 39.4% at long range, and the rest is PBE's. The share is half way down when two electrons are 0.37 Å apart.", "Where a band edge is made of d levels whose shell isn't full, DD-RSH-CAM's gap can be far too wide: by 1 to 3 eV in the monoxides from MnO to NiO (Liu et al., 2020, J. Phys.: Condens. Matter 32, 015502). In our tests it is 0.7 eV too wide in TiO₂, whose shell is empty, and in LiCoO₂, whose cobalt has no moment, it is 6.5 eV where HSE06 gives 4.2."], "structure": {"origin_choice": 2, "cell": {"a": 7.466, "c": 5.31}, "sites": [["Na", "2c", 0.25, 0.25, 0.3536], ["Na", "4d", 0, 0, 0], ["W", "2b", 0.75, 0.25, 0.5], ["O", "8i", 0.25, 0.5593, 0.298], ["Cl", "2c", 0.25, 0.25, 0.8386]], "relaxed_in": "r²SCAN", "starting_structure": "a measured one from the Crystallography Open Database"}, "values": {"band_gap_by_DD-RSH-CAM_in_eV": 8.77, "excess_of_the_least_direct_gap_over_the_band_gap_by_DD-RSH-CAM_in_eV": 0.17, "electronic_permittivity_by_r²SCAN": 2.54, "inverse_range_of_the_screening_in_Å⁻¹": 1.3}, "notes_on_the_results": {"notes": ["The share at long range is the inverse of the electronic permittivity, which by perturbation theory in r²SCAN is 2.54, the mean of the principal values 2.53, 2.53 and 2.54.", "The inverse range, μ = 1.30 Å⁻¹, is fitted to the screening, as calculated at 1242 wavevectors in the random-phase approximation on r²SCAN's bands.", "Band gap in DD-RSH-CAM, with spin–orbit coupling: 8.77 eV, indirect, from Z to Γ. The least direct gap is 8.94 eV, at Γ. Without the coupling the band gap is 8.82 eV."]}, "run_times": {"this_calculation": ["r²SCAN DFPT permittivity and Born charges with their ground state (18 atoms, 45 k-points, further k-points of its own for the field's response): 20 s on 16 vCPUs (Intel Xeon).", "RPA@r²SCAN dielectric matrix at one q-point with its ground state (18 atoms, 2 k-points, 1,235 empty bands, 150 eV screening cutoff): 26 s on 16 vCPUs (AMD EPYC).", "DD-RSH-CAM single point (18 atoms, 16 k-points): 23 s on 16 vCPUs (AMD EPYC).", "DD-RSH-CAM's screened stand-in single point with band energies (18 atoms, 16 k-points, bands at 1 k-point): 35 s on 16 vCPUs (Intel Xeon).", "r²SCAN+SOC single point with band energies (18 atoms, 24 k-points, with a search for the band edges over many further k-points): 13 s on 16 vCPUs (Intel Xeon).", "DD-RSH-CAM+SOC single point (18 atoms, 16 k-points): 2.8 min on 16 vCPUs (Intel Xeon).", "Together these used 75 vCPU-minutes."]}}